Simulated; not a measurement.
{"formula": "MoO3", "space_group": "Pnma", "property": "an insulator's gap by self-consistent GW, the same whatever the starting functional", "method": {"name": "QSGW, starting from the crystal as relaxed in r²SCAN+rVV10", "program": "VASP 6.6.1; our DFT code", "as_run": ["QSGW, by VASP on top of our DFT code's G₀W₀, on the structure that r²SCAN+rVV10 relaxed in our DFT code, without spin–orbit coupling or phonons. Starting from HSE06, the levels and orbitals are iterated in both G and the screening."], "by_quantity": ["band gap, least direct gap: QSGW"], "in_general": "Quasiparticle self-consistent GW iterates the levels and orbitals until they reproduce themselves, so it doesn't depend on the starting functional. Its screening lacks the attraction between electrons and holes and is too weak, so its gaps were 0.55 eV wider than measured ones on average over 154 crystals (Großmann and colleagues, 2025). Spin–orbit coupling and phonons, which both narrow gaps, are left out. Our DFT code calculates the first step and VASP the further cycles. Our own scripts extrapolate the first step in plane waves and k-points, add the cycles' change, corrected for their coarse mesh, and interpolate onto denser bands."}, "notes": ["QSGW, by VASP on top of our DFT code's G₀W₀, on the structure that r²SCAN+rVV10 relaxed in our DFT code, without spin–orbit coupling or phonons. Starting from HSE06, the levels and orbitals are iterated in both G and the screening."], "structure": {"cell": {"a": 13.766, "b": 3.677, "c": 3.907}, "sites": [["Mo", "4c", 0.105, 0.25, 0.0779], ["O", "4c", 0.0889, 0.25, 0.5205], ["O", "4c", 0.2256, 0.25, 0.0345], ["O", "4c", 0.4338, 0.25, 0.4999]], "relaxed_in": "r²SCAN+rVV10", "starting_structure": "a measured one from the Crystallography Open Database"}, "values": {"band_gap_by_QSGW_in_eV": 4.57, "least_direct_gap_by_QSGW_in_eV": 5.58}, "notes_on_the_results": {"notes": ["Band gap by QSGW: 4.57 eV, indirect, from the zone-boundary point k = (0, 0.5, 0.5) to Γ. The least direct gap is 5.58 eV, at Γ. Here k is in the reciprocal axes of the conventional cell.", "Between the two edge states HSE06 gives a gap of 3.27 eV, one step of GW from it gives 3.99 and QSGW gives 4.57."], "on_the_method": {"caveats": ["The numerical error is about ±0.21 eV, its largest part from the wide broadening with which the cycles were run."], "uncertainty_of_the_calculation": {"band gap": "0.21 eV"}}}, "run_times": {"this_calculation": ["Our DFT code, G₀W₀@HSE06 quasiparticle energies with their ground state (16 atoms, 12 k-points, 513 bands, 100 eV screening cutoff): 4.8 min on 4 vCPUs (AMD EPYC).", "Our DFT code, G₀W₀@HSE06 quasiparticle energies with their ground state (16 atoms, 30 k-points, 513 bands, 100 eV screening cutoff): 10 min on 16 vCPUs (AMD EPYC).", "Our DFT code, G₀W₀@r²SCAN quasiparticle energies with their ground state, 3 runs (16 atoms, 4 k-points): from 34 s (513 bands, 100 eV screening cutoff) to 6.0 min (1,016 bands, 165 eV screening cutoff) on 4 vCPUs (AMD EPYC), summing to 7.6 min.", "Our DFT code, G₀W₀@r²SCAN quasiparticle energies with their ground state (16 atoms, 4 k-points, 1,947 bands, 260 eV screening cutoff): 4.6 min on 16 vCPUs (AMD EPYC).", "Our DFT code, r²SCAN+rVV10 single point with band energies, 2 runs (16 atoms, 50 k-points): 12 s (bands at 12 k-points) and 14 s (bands at 1 k-point) on 4 vCPUs."]}}